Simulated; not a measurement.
{"formula": "Ba3Cr2TaO9", "space_group": "Ama2", "property": "refractive index and optical absorption", "method": {"name": "r²SCAN+U by independent particles, moved to HSE06's gap, without excitons, local fields, phonons or spin–orbit coupling", "program": "dft", "known_error": "We have no test on magnets, and in our tests on 54 other crystals with direct gaps over 1.2 eV, it missed the refractive index measured below the gap by 3% on average."}, "notes": ["HSE06 can hold up moments and open a false gap in a compound that is really a metal, as many with one d electron or a mixed valence are.", "The onsets share the error of HSE06's gap. In our tests on 44 magnetic insulators of 3d metals, HSE06 missed the measured gap, mostly an edge of absorption, by 0.7 eV on average, and was usually too wide.", "Coordinates of k are in the reciprocal axes of the conventional cell.", "The remaining notes are on the crystal's structure and ground state.", "The crystal's structure is within 0.1 Å of space group P6_3/mmc.", "r²SCAN+U can choose the wrong magnetic order, or give one to a crystal that really has none.", "With a U, an order of the d orbitals can distort a crystal far more than it really does."], "caution": "Some of these results are doubtful; see the notes after them.", "values": {"refractive_index_at_long_wavelengths": 2.49, "electronic_permittivity": 6.19, "refractive_index_at_589_nm": 1.69, "refractive_index_at_589_nm_by_polarisation": {"along a": 0.84, "along b": 2.05, "along c": 1.91}, "birefringence_at_long_wavelengths": 0.2, "birefringence_at_589_nm": 1.217, "abbe_number": null, "onset_of_direct_absorption_at_1_per_μm_eV": 1.25, "onset_above_band_gap_eV": 0.25, "onset_of_direct_absorption_at_10_per_μm_eV": 1.26, "direct_absorption_at_589_nm_per_μm": 0.5, "efficiency_of_an_ideal_solar_cell_0.5_μm_thick_by_direct_absorption_percent": 22.3}, "structure": {"cell": {"a": 14.053, "b": 9.918, "c": 5.709}, "sites": [["Ba", "4b", 0.25, 0.0013, 0], ["Ba", "8c", 0.0973, 0.1668, 0.4973], ["Cr", "8c", 0.1584, 0.3341, 0.9995], ["Ta", "4a", 0, 0, 0.9986], ["O", "4b", 0.25, 0.2592, 0.2201], ["O", "4b", 0.25, 0.2621, 0.7822], ["O", "4b", 0.25, 0.4814, 0.997], ["O", "8c", 0.0808, 0.1648, 0.9961], ["O", "8c", 0.0807, 0.4169, 0.2464], ["O", "8c", 0.0808, 0.4177, 0.7435]], "relaxed_in": "r²SCAN+U (U = 1 eV on Cr)", "starting_structure": "a guess, made by putting other elements into another crystal's structure, and relaxing or resizing it with learned potentials"}, "ground_state": {"method": "r²SCAN+U", "program": "dft", "energy_above_hull_meV_per_atom": 13, "magnetic_order": "antiferromagnetic"}, "notes_on_the_results": {"notes": ["Every transition is moved up by 1.05 eV, which makes the least direct gap 1.25 eV, as in HSE06. The band gap in HSE06 is 1.01 eV, and without phonons nothing is absorbed between the two.", "The transition across r²SCAN+U's least direct gap, at a point near k = (0, 0.51, 0.18), is weak: its Kane energy 2|p|²/m is 0.03 eV, as a mean over polarisations (0.00 along a, 0.02 along b and 0.06 along c). No transition at that point up to 3.0 eV higher has a mean Kane energy of 1 eV. But absorption is strong just above that gap, so the transition across the least direct gap doesn't describe the edge.", "Some polarisation reaches 1 per μm at 1.25 eV, and at 1.50 eV all of them do, a spread of 0.24 eV. By axis, it is first reached at 1.50 eV along a, 1.25 eV along b and 1.25 eV along c.", "Up to 8 eV, the mean ε₂, smoothed by 0.1 eV, has peaks of 7.1 at 1.7 eV, 0.92 at 2.8 eV, 5.7 at 6.1 eV and 6.7 at 7.3 eV.", "Light of 589 nm lies above the direct gap, so the index there is the real part of a complex one, which we haven't tested and which can change fast with the wavelength. The mean index rises by 1.5734 from 656 to 486 nm, for an Abbe number of 0.4, which doesn't count, since the crystal absorbs at or near those wavelengths.", "Sunlight (AM1.5G) offers 47.7 mA/cm² above the band gap of 1.01 eV, of which a film 500 nm thick on a mirror, with no reflection at its front, absorbs 34.2 by direct transitions. With only the radiative loss of a perfect absorber with that gap, a film's efficiency would be 22.3%. That is as uncertain as the absorption near the edge.", "The shift exceeds the gap that it corrects, so the strength of the absorption near the edge is uncertain. Where that absorption is strong, the index is uncertain too, even at long wavelengths. In a magnet one shift for all transitions is crude, and those within an ion's own shell, which colour many such crystals, are missing.", "The remaining notes are on the crystal's structure and ground state.", "The crystal's relaxation began in space group P6_3/mmc with 30 atoms in the primitive cell, and didn't keep that symmetry.", "In our tests on oxides of tetravalent or pentavalent Cr, so narrow a gap in r²SCAN with a U was typically a quarter of HSE06's. So it may be several times too narrow, though the only one that we could set against measurement was too wide."]}, "run_times": {"this_property": ["HSE06 single point with band energies (30 atoms, 32 k-points, bands at 2 k-points, spin-polarised): 3.0 min on 16 vCPUs (AMD EPYC).", "r²SCAN+U single point with independent-particle optics (30 atoms, 147 k-points, 272 bands, k·p interpolation between the k-points, spin-polarised): 5.1 min on 16 vCPUs (AMD EPYC).", "r²SCAN+U single point with independent-particle optics (30 atoms, 147 k-points, 1 k-point for the optics, 95 empty bands, spin-polarised): 3.7 min on 16 vCPUs (AMD EPYC).", "Together these used 3.2 vCPU-hours."]}}